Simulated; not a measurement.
{"formula": "VRu", "space_group": "Pm-3m", "property": "shifts of the vibrations at Γ with pressure", "method": {"name": "harmonic modes at Γ, from force constants by displacements in r²SCAN, in cells with 2% less and more volume, with the shape and atoms relaxed, in the same magnetic order", "program": "The DFT code, with our own scripts for the modes and their slopes", "known_error": "In our only test on a metal, Sb, the slope was nearly twice the measured one, while in 14 insulators without moments, half of 62 measured slopes, all under 10 cm⁻¹ per GPa, were met within 0.4."}, "notes": ["A Grüneisen parameter is −d ln ν/d ln V, and a slope is that times the frequency over the bulk modulus, both at zero pressure and 0 K.", "In our tests, two codes' Grüneisen parameters differed by up to 0.15 for lines above 170 cm⁻¹, and mostly by up to 0.4 for those from 90 to 150, and none under 90 was compared. For a line near 90 cm⁻¹ that pressure softens fast, they were −5.9 and −4.4.", "The k-points can move a metal's low modes far: in our tests a denser mesh raised one by half in one metal, and made a large imaginary one real in another.", "The remaining notes are on the crystal's structure and ground state.", "A real form can lie above another if it is made at high pressure or temperature. DFT can also misrank two forms, as r²SCAN puts rutile above anatase, and hcp Co above bcc.", "r²SCAN can give a metal moments that are too large, or that the real one lacks, and can choose the wrong order."], "caution": "Some of these results are doubtful; see the notes after them.", "structure": {"cell": {"a": 2.997}, "sites": [["V", "1a", 0, 0, 0], ["Ru", "1b", 0.5, 0.5, 0.5]], "relaxed_in": "r²SCAN", "starting_structure": "a calculated one from the Materials Project"}, "values": {"highest_mode_slope_cm-1_per_GPa": 2.0, "highest_mode_gruneisen_parameter": 3.3, "least_gruneisen_parameter_of_modes_from_50_cm-1": 3.3, "modes": [{"frequency_cm-1": 154, "symmetry": "T1u", "allowed_in": "infrared", "gruneisen_parameter": 3.3, "slope_cm-1_per_GPa": 2.0, "kinetic_energy_and_motion": "V 66%, Ru 34%"}], "bulk_modulus_GPa": 247}, "ground_state": {"method": "r²SCAN", "program": "dft", "energy_above_hull_meV_per_atom": 16, "magnetic_order": "ferromagnetic"}, "notes_on_the_results": {"notes": ["If it's really a metal, free electrons largely hide the infrared lines.", "In the run for its Raman spectrum the forces were far from proportional to the displacements, so these frequencies and their shifts are probably rough.", "A separate calculation of its harmonic spectrum, by frozen waves, found no imaginary mode at its own wavevectors.", "The remaining notes are on the crystal's structure and ground state.", "Another structure of this formula, one from OQMD in space group Pmma, lies 6 meV per atom below the crystal."]}, "run_times": {"this_property": ["r²SCAN relaxation in a fixed cell, 3 runs (2 atoms, 8,788 k-points, spin-polarised, 1 step): 9 to 13 s each on 4 vCPUs (AMD EPYC), summing to 32 s.", "r²SCAN finite-difference Γ-point phonons with their ground state, 3 runs (2 atoms, 8,788 k-points, spin-polarised): 47 to 77 s each on 16 vCPUs, summing to 2.9 min.", "Together these used 48 vCPU-minutes."]}}